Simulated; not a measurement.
{"series": "added H, on bare Ru(10-10)", "what_changes": "the coverage", "about": "These values are gathered from the members' own records, and the series may have further members that aren't given here. A pair of members is compared in the methods that have both. The methods disagree on it if two put it in opposite orders, each by more than any stated margin, and it's otherwise too close to tell if one is within that margin. Signs are counted likewise. A percentage is null where the mean size is within the margin. Agreement between methods doesn't show that they're right.", "quantities": [{"quantity": "the mean energy of 1/2 H₂(g) → H(surface), in eV", "methods_and_checks": ["r²SCAN+rVV10, on the lowest structures that a search on learned potentials and DFT's relaxations found. A mean or a change counts from the starting surface. RPBE and rev-vdW-DF2 are single points on the r²SCAN+rVV10 structures and lattice, and of those only rev-vdW-DF2 has dispersion. The cell keeps the untreated lattice, so a modified layer can be strained. Energies have no zero-point, thermal or spin–orbit terms, and none is a barrier. Against measurements, r²SCAN+rVV10 overbound atoms on metals by a mean 12% of their bonds (28% for halogens), where RPBE erred by 5%, and its shifts of levels were off by 38%. Both missed our marks."], "members": [{"member": "1.1 per nm², or 1/8 for each (1×1) cell of the unreconstructed face", "note": "The added atoms lie on the surface, and break none of its back bonds. Its own record lists a doubt.", "r²SCAN+rVV10": -0.63, "RPBE": -0.42, "rev-vdW-DF2": -0.55}, {"member": "2.2 per nm², or 1/4 for each (1×1) cell of the unreconstructed face", "note": "The added atoms lie on the surface, and break none of its back bonds. Its own record lists a doubt.", "r²SCAN+rVV10": -0.63, "RPBE": -0.42, "rev-vdW-DF2": -0.55}, {"member": "4.4 per nm², or 1/2 for each (1×1) cell of the unreconstructed face", "note": "The added atoms lie on the surface, and break none of its back bonds. Its own record lists a doubt.", "r²SCAN+rVV10": -0.64, "RPBE": -0.43, "rev-vdW-DF2": -0.56}, {"member": "6.5 per nm², or 3/4 for each (1×1) cell of the unreconstructed face", "note": "The added atoms lie on the surface, and break none of its back bonds. Its own record lists a doubt.", "r²SCAN+rVV10": -0.65, "RPBE": -0.44, "rev-vdW-DF2": -0.57}, {"member": "8.7 per nm², or 1 for each (1×1) cell of the unreconstructed face", "note": "The added atoms lie on the surface, and break none of its back bonds. Its own record lists a doubt.", "r²SCAN+rVV10": -0.65, "RPBE": -0.45, "rev-vdW-DF2": -0.58}, {"member": "13.1 per nm², or 3/2 for each (1×1) cell of the unreconstructed face", "note": "The added atoms lie on the surface, and break none of its back bonds. Its own record lists a doubt.", "r²SCAN+rVV10": -0.61, "RPBE": -0.39, "rev-vdW-DF2": -0.54}, {"member": "17.4 per nm², or 2 for each (1×1) cell of the unreconstructed face", "note": "The added atoms lie on the surface, and break none of its back bonds. Its own record lists a doubt.", "r²SCAN+rVV10": -0.57, "RPBE": -0.33, "rev-vdW-DF2": -0.49}, {"member": "26.2 per nm², or 3 for each (1×1) cell of the unreconstructed face", "note": "The added atoms lie on the surface, and break none of its back bonds. DFT also reached a lower structure, which doesn't count, as there added atoms have paired up. The lowest that doesn't count lies 0.72 eV a cell below this one (8% of the first reaction's size). Its own record lists a doubt.", "r²SCAN+rVV10": -0.38, "RPBE": -0.15, "rev-vdW-DF2": -0.3}], "agreement": {"margin": 0.03, "all methods": {"on_each_member's_sign": {"agree": 8, "disagree": 0}, "on_each_pair's_order": {"agree": 14, "disagree": 0, "too_close_to_tell": 14}}, "RPBE against r²SCAN+rVV10": {"on_each_member's_sign": {"agree": 8, "disagree": 0}, "on_each_pair's_order": {"agree": 15, "disagree": 0, "too_close_to_tell": 13}, "mean_difference": 0.216, "mean_absolute_difference_as_percent_of_the_mean_size": 36.3, "mean_absolute_difference_in_changes_between_members_as_percent_of_their_mean_size": 17.2}, "rev-vdW-DF2 against r²SCAN+rVV10": {"on_each_member's_sign": {"agree": 8, "disagree": 0}, "on_each_pair's_order": {"agree": 14, "disagree": 0, "too_close_to_tell": 14}, "mean_difference": 0.0775, "mean_absolute_difference_as_percent_of_the_mean_size": 13.0, "mean_absolute_difference_in_changes_between_members_as_percent_of_their_mean_size": 5.0}}}, {"quantity": "the change of the work function, in eV", "methods_and_checks": ["r²SCAN+rVV10, on the lowest structures that a search on learned potentials and DFT's relaxations found. A mean or a change counts from the starting surface. RPBE and rev-vdW-DF2 are single points on the r²SCAN+rVV10 structures and lattice, and of those only rev-vdW-DF2 has dispersion. The cell keeps the untreated lattice, so a modified layer can be strained. Energies have no zero-point, thermal or spin–orbit terms, and none is a barrier. Against measurements, r²SCAN+rVV10 overbound atoms on metals by a mean 12% of their bonds (28% for halogens), where RPBE erred by 5%, and its shifts of levels were off by 38%. Both missed our marks."], "members": [{"member": "1.1 per nm², or 1/8 for each (1×1) cell of the unreconstructed face", "note": "Its own record lists a doubt.", "r²SCAN+rVV10": 0.09, "RPBE": 0.11, "rev-vdW-DF2": 0.1}, {"member": "2.2 per nm², or 1/4 for each (1×1) cell of the unreconstructed face", "note": "Its own record lists a doubt.", "r²SCAN+rVV10": 0.19, "RPBE": 0.23, "rev-vdW-DF2": 0.2}, {"member": "4.4 per nm², or 1/2 for each (1×1) cell of the unreconstructed face", "note": "Its own record lists a doubt.", "r²SCAN+rVV10": 0.34, "RPBE": 0.41, "rev-vdW-DF2": 0.35}, {"member": "6.5 per nm², or 3/4 for each (1×1) cell of the unreconstructed face", "note": "Its own record lists a doubt.", "r²SCAN+rVV10": 0.56, "RPBE": 0.62, "rev-vdW-DF2": 0.53}, {"member": "8.7 per nm², or 1 for each (1×1) cell of the unreconstructed face", "note": "Its own record lists a doubt.", "r²SCAN+rVV10": 0.79, "RPBE": 0.84, "rev-vdW-DF2": 0.72}, {"member": "13.1 per nm², or 3/2 for each (1×1) cell of the unreconstructed face", "note": "Its own record lists a doubt.", "r²SCAN+rVV10": 0.61, "RPBE": 0.65, "rev-vdW-DF2": 0.53}, {"member": "17.4 per nm², or 2 for each (1×1) cell of the unreconstructed face", "note": "Its own record lists a doubt.", "r²SCAN+rVV10": 0.34, "RPBE": 0.38, "rev-vdW-DF2": 0.29}, {"member": "26.2 per nm², or 3 for each (1×1) cell of the unreconstructed face", "note": "Its own record lists a doubt.", "r²SCAN+rVV10": 0.08, "RPBE": 0.16, "rev-vdW-DF2": 0.0}], "agreement": {"margin": 0.03, "all methods": {"on_each_member's_sign": {"agree": 7, "disagree": 0, "too_close_to_tell": 1}, "on_each_pair's_order": {"agree": 25, "disagree": 1, "too_close_to_tell": 2}}, "RPBE against r²SCAN+rVV10": {"on_each_member's_sign": {"agree": 8, "disagree": 0}, "on_each_pair's_order": {"agree": 25, "disagree": 0, "too_close_to_tell": 3}, "mean_difference": 0.05, "mean_absolute_difference_as_percent_of_the_mean_size": 13.3, "mean_absolute_difference_in_changes_between_members_as_percent_of_their_mean_size": 7.4}, "rev-vdW-DF2 against r²SCAN+rVV10": {"on_each_member's_sign": {"agree": 7, "disagree": 0, "too_close_to_tell": 1}, "on_each_pair's_order": {"agree": 25, "disagree": 0, "too_close_to_tell": 3}, "mean_difference": -0.035, "mean_absolute_difference_as_percent_of_the_mean_size": 11.3, "mean_absolute_difference_in_changes_between_members_as_percent_of_their_mean_size": 15.4}}}, {"quantity": "the energy to take off Ru(g), in eV", "methods_and_checks": ["r²SCAN+rVV10. Each value is one local removal from the lowest structure that a search found, with ligands from within 5 Å. What stays behind was only relaxed, so a value is an upper bound, and can jump by several eV between members with the atom that was within reach and how well its hole heals. All the methods share those structures, so their agreement doesn't make such a jump a trend in etching. None has been checked against a measurement. RPBE and rev-vdW-DF2 are single points on the r²SCAN+rVV10 structures and lattice, and of those only rev-vdW-DF2 has dispersion. The cell keeps the untreated lattice, so a modified layer can be strained. Energies have no zero-point, thermal or spin–orbit terms, and none is a barrier."], "members": [{"member": "1.1 per nm², or 1/8 for each (1×1) cell of the unreconstructed face", "note": "Bonds cut: 8 Ru–Ru and 1 Ru–H. Its own record lists a doubt.", "r²SCAN+rVV10": 7.94, "RPBE": 6.98, "rev-vdW-DF2": 8.27}, {"member": "2.2 per nm², or 1/4 for each (1×1) cell of the unreconstructed face", "note": "Bonds cut: 8 Ru–Ru and 1 Ru–H. Its own record lists a doubt.", "r²SCAN+rVV10": 7.95, "RPBE": 6.99, "rev-vdW-DF2": 8.28}, {"member": "4.4 per nm², or 1/2 for each (1×1) cell of the unreconstructed face", "note": "Bonds cut: 8 Ru–Ru and 1 Ru–H. Its own record lists a doubt.", "r²SCAN+rVV10": 7.9, "RPBE": 6.95, "rev-vdW-DF2": 8.25}, {"member": "6.5 per nm², or 3/4 for each (1×1) cell of the unreconstructed face", "note": "Bonds cut: 8 Ru–Ru and 1 Ru–H. Its own record lists a doubt.", "r²SCAN+rVV10": 7.89, "RPBE": 6.96, "rev-vdW-DF2": 8.25}, {"member": "8.7 per nm², or 1 for each (1×1) cell of the unreconstructed face", "note": "Bonds cut: 8 Ru–Ru and 2 Ru–H. Its own record lists a doubt.", "r²SCAN+rVV10": 8.06, "RPBE": 7.15, "rev-vdW-DF2": 8.4}, {"member": "13.1 per nm², or 3/2 for each (1×1) cell of the unreconstructed face", "note": "Bonds cut: 8 Ru–Ru and 3 Ru–H. Its own record lists a doubt.", "r²SCAN+rVV10": 7.93, "RPBE": 7.08, "rev-vdW-DF2": 8.34}, {"member": "17.4 per nm², or 2 for each (1×1) cell of the unreconstructed face", "note": "Bonds cut: 8 Ru–Ru and 4 Ru–H. Its own record lists a doubt.", "r²SCAN+rVV10": 7.87, "RPBE": 6.99, "rev-vdW-DF2": 8.26}], "agreement": {"margin": 0.03, "all methods": {"on_each_member's_sign": {"agree": 7, "disagree": 0}, "on_each_pair's_order": {"agree": 8, "disagree": 0, "too_close_to_tell": 13}}, "RPBE against r²SCAN+rVV10": {"on_each_member's_sign": {"agree": 7, "disagree": 0}, "on_each_pair's_order": {"agree": 9, "disagree": 0, "too_close_to_tell": 12}, "mean_difference": -0.92, "mean_absolute_difference_as_percent_of_the_mean_size": 11.6, "mean_absolute_difference_in_changes_between_members_as_percent_of_their_mean_size": 72.6}, "rev-vdW-DF2 against r²SCAN+rVV10": {"on_each_member's_sign": {"agree": 7, "disagree": 0}, "on_each_pair's_order": {"agree": 8, "disagree": 0, "too_close_to_tell": 13}, "mean_difference": 0.359, "mean_absolute_difference_as_percent_of_the_mean_size": 4.5, "mean_absolute_difference_in_changes_between_members_as_percent_of_their_mean_size": 52.1}}}]}